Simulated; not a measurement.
{"formula": "BiCuIrO5", "space_group": "Cc", "property": "band gap", "method": {"name": "HSE06, without phonons or spin–orbit coupling", "program": "dft", "known_error": "In our tests on 44 magnetic insulators of 3d metals, HSE06 missed the measured gap, mostly an edge of absorption, by 0.7 eV on average, and was usually too wide."}, "notes": ["Whether the gap is direct is judged in the zone of the magnetic cell, which is twice as large as the crystal's primitive cell and folds its bands.", "Spin–orbit coupling, which is left out, may narrow or close this gap.", "In our tests on 266 insulators with bismuth, it took 0.45 eV off the gap in the median, and up to 1.7.", "HSE06 with spin–orbit coupling isn't set up here for magnets.", "An atomic sphere holds only a third to three quarters of a 4d or 5d ion's spin.", "The remaining notes are on the crystal's structure and ground state.", "r²SCAN binds monovalent Cu in oxides too weakly against divalent Cu and the metal, by about 0.1 eV for each Cu atom in our test against measurement. So it makes Cu₂O unstable against CuO and Cu, though the real one is stable.", "Without a U, r²SCAN can turn an insulating oxide or halide with moments into a metal.", "The magnetic orders were compared without spin–orbit coupling, which is strong on Ir, and can change which is lowest.", "r²SCAN can give a metal moments that are too large, or that the real one lacks, and can choose the wrong order."], "caution": "Some of these results are doubtful; see the notes after them.", "structure": {"cell": {"a": 7.224, "b": 9.226, "c": 7.245, "beta": 119.46}, "sites": [["Bi", "4a", 0, 0.0715, 0], ["Cu", "4a", 0.0062, 0.4387, 0.9914], ["Ir", "4a", 0.2548, 0.2453, 0.7392], ["O", "4a", 0.0053, 0.1758, 0.4923], ["O", "4a", 0.0968, 0.2855, 0.876], ["O", "4a", 0.2422, 0.0368, 0.823], ["O", "4a", 0.2618, 0.4479, 0.6418], ["O", "4a", 0.445, 0.2053, 0.6372]], "relaxed_in": "r²SCAN", "starting_structure": "a calculated one from the Alexandria database"}, "values": {"band_gap_eV": 0.87, "gap_type": "indirect", "least_direct_gap_eV": 1.02, "band_gap_with_spin_orbit_eV": null, "sizes_of_the_largest_moments_within_atomic_spheres_μB": {"Ir": 0.73, "Cu": 0.72, "O": 0.27}}, "ground_state": {"method": "r²SCAN", "program": "dft", "energy_above_hull_meV_per_atom": 98, "band_gap_eV": 0.0, "band_gap_with_spin_orbit_eV": 0.0, "magnetic_order": "antiferromagnetic", "kind_of_order_is_decided_in_this_method": false}, "notes_on_the_results": {"notes": ["HSE06 can hold up moments and open a false gap in a compound of a 4d or 5d metal that is really a metal, as many ruthenates and molybdates are.", "The structure was relaxed as a metal's, since r²SCAN leaves it no gap.", "The remaining notes are on the crystal's structure and ground state.", "The crystal's relaxation began in space group C2/c with 16 atoms in the primitive cell, and didn't keep that symmetry.", "Started from a learned potential's guess instead, DFT relaxes the crystal into another form, with space group P-1 and 12.16 Å³ per atom, which is 41 meV per atom lower, and which the energy above the hull doesn't count.", "Spin–orbit coupling takes the ground state's density of states at the Fermi level from 0.15 to 0.21 per eV per atom."]}, "run_times": {"this_property": ["HSE06 single point with band energies, 2 runs (32 atoms, 45 k-points, spin-polarised): 3.7 min (bands at 7 k-points) and 4.1 min (bands at 11 k-points) on 32 vCPUs (AMD EPYC).", "PBEsol+U single point, 5 runs (32 atoms, 8 k-points, spin-polarised): 24 to 41 s each on 4 vCPUs (AMD EPYC), summing to 2.5 min.", "PBEsol+U search for the lowest filling of the orbitals (32 atoms, 8 k-points, spin-polarised, light settings): 66 s on 4 vCPUs (AMD EPYC).", "HSE06 single point with band energies (32 atoms, 45 k-points, bands at 11 k-points, spin-polarised): 24 min on 32 vCPUs (AMD EPYC).", "Together these used 17 vCPU-hours."]}}